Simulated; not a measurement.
{"formula": "ScCu12", "space_group": "I4/mmm", "property": "orbital make-up of the electronic states", "method": {"name": "r²SCAN, with Löwdin's projections of the states", "program": "our DFT code", "known_error": "In our tests on 61 crystals, our DFT code and VASP agreed within 0.05 eV on a centre and 1 point on a share nine times in ten, but another choice of orbitals often changes a share by 10 to 60% of itself, and typically moves a centre by 0.1 eV, or by 0.3 for an early metal's d and 0.7 for a metal's p."}, "notes": ["Our DFT code projects the states on free atoms' orbitals, made orthogonal by Löwdin's method, and our own script averages over energy, so counts and shares are approximate.", "A shell's centre is the mean energy of the middle 80% of its filled states, over all its element's atoms, and its marks are the means around their 10% and 90% points. Its count includes its share of the bonds, so a formally empty shell has one too.", "Energies are from the Fermi level, and states are counted down to −12 eV, or −17 for Sc 3d. A shell may have gaps between its marks, so its centre is a mean and needn't be a level. Weight in a distant band can pull a mark far out, and the centre too.", "Densities of states are of both spins, and are converged to about 5%, except beside narrow peaks and in dips. Those at the Fermi level are averaged over about 0.1 eV, so beside a steep edge they take in its tail.", "The d shell of Sc is wide enough to take in part of the neighbours' states, so its weight in the filled states and at the Fermi level can be too high."], "caution": "Some of these results are doubtful; see the notes after them.", "structure": {"cell": {"a": 8.29, "c": 4.74}, "sites": [["Sc", "2a", 0, 0, 0], ["Cu", "8f", 0.25, 0.25, 0.25], ["Cu", "8i", 0.3535, 0, 0], ["Cu", "8j", 0.2832, 0.5, 0]], "relaxed_in": "r²SCAN", "starting_structure": "a calculated one from the Alexandria database"}, "values": {"filled_shells": {"Sc 3d": {"electrons_per_atom": 1.8, "centre_eV": -2.44, "lower_mark_eV": -5.3, "upper_mark_eV": -0.2}, "Cu 3d": {"electrons_per_atom": 9.8, "centre_eV": -3.11, "lower_mark_eV": -4.6, "upper_mark_eV": -1.9}}, "states_at_the_fermi_level_per_eV_per_atom": 0.39, "mean_states_per_eV_per_atom_in_ranges_from_the_fermi_level": {"−1.5 to 0 eV": 0.37, "−0.3 to 0 eV": 0.37, "0 to 0.3 eV": 0.37, "0 to 1.5 eV": 0.44}, "shares_at_the_fermi_level_percent": {"Cu 3d": 26, "Sc 3d": 21, "the rest": 54}, "states_at_the_fermi_level_per_eV_per_atom_of_its_element": {"Sc 3d": 1.05, "Cu 3d": 0.11}}, "ground_state": {"method": "r²SCAN", "program": "our DFT code", "energy_above_hull_meV_per_atom": 37, "magnetic_order": "none"}, "notes_on_the_results": {"notes": ["Within 1.5 eV of the Fermi level the density of states, per eV and atom and averaged over about 0.1 eV, is highest (0.58) at +0.65 eV. Within 1.5 eV of the Fermi level it is lowest (0.31) at the upper end of that range.", "The rest of the states lies in shells that aren't named, such as most elements' outer s, or in no orbital, as between the atoms. At the Fermi level it is so large that the named shells are a poor description. Most metals' empty p shells aren't projected on, so their neighbours' counts and shares take in part of that weight."]}, "run_times": {"this_property": ["Our DFT code, r²SCAN single point with density of states (13 atoms, 9×9×9 k-mesh, 16×16×16 k-mesh for the density of states): 97 s on 16 vCPUs (Intel Xeon)."]}}